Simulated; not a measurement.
{"material": "P-6m2 WN(0001) on R-3c InF₃(01-12)", "family": "metals on semiconductors and insulators", "design": {"substrate": "InF3", "film": "WN", "fit": 1}, "method": "One abrupt interface between two stoichiometric slabs in vacuum, at 0 K, with the film strained to the substrate. Indices are on the axes of each space group's standard setting. Each crystal was relaxed beforehand in r²SCAN+rVV10 in VASP. The learned potential PET-MAD ranked its faces and endings, and with D3 chose the arrangement, and but for magnetic metals and some other magnets set the film's thinning and inner displacements and each slab's far face, which DFT holds as they are. r²SCAN+rVV10 in our DFT code (PAW, 480 eV, dipole correction) relaxed up to 6 Å on each side of the interface, and the same atoms of each slab alone, for up to three pairs of endings. The values are those of the pair with the highest work of separation less the cost of its two cuts, which is the potential's less what the bare slabs gain in DFT. Band edges are those of the unstrained bulk crystals in HSE06, plus any spin–orbit shift from r²SCAN in VASP, lined up by the atoms' potentials in each slab's middle, and followed to the interface along any field there.", "check_against_measurements": {"summary": "The barriers were compared with published measurements on 249 pairs, whatever face was measured and with a pair's two barriers related by its measured gap, and were 0.45 eV off for electrons and 0.53 for holes (root mean square), with the largest misses on wide gaps. Their differences between two substrates under one metal beat predicting none, though for electrons only narrowly without the gaps of over 5 eV, but those between two metals on one substrate didn't: they were 0.44 eV off against 0.38, though 70% of those measured at 0.2 eV or more had the right sign. The works were compared with those of 62 pairs, mostly from liquid drops on ceramics or glass and then raised by 28% (the median by which the solid metals' calculated surface energies exceed their liquids' measured surface tensions), and were 0.76 J/m² too high on average, most of all on nitrides, SiC and diamond, and their differences were worse than predicting none (1.04 against 0.54 J/m²). The dipole is unchecked. Where two metals' barriers were calculated to differ by 0.65 eV or more, the measured difference was typically a third of that, so a ranking of metals is the calculation's, and may not hold in real contacts. The 25 electron barriers that were calculated at 0.6 eV or less, with 1.5 eV or more for holes, were 0.5 eV too low on average. About a fifth of the library was added after this comparison: most of its magnets, ordered alloys and semimetals, every crystal of over 24 atoms, and those with Pr, Nd or a noble gas. Eleven electron barriers with those metals, seven of them Cr's, were then 0.77 eV off, or 0.43 without Cr on BN, which was 2.2 eV too low. Three more were stopped unfinished.", "properties": {"electron barrier": {"bar": "missed, with an error in a change of substrate of 0.63 eV, against a bar of 0.40 and 1.31 for predicting no change", "least_change_taken_as_resolved": "0.65 eV"}, "hole barrier": {"bar": "missed, with an error in a change of substrate of 0.80 eV, against a bar of 0.40 and 1.71 for predicting no change", "least_change_taken_as_resolved": "0.8 eV"}}, "failed": {"a barrier's change between two metals on one substrate": "an error of 0.44 eV, against a bar of 0.40 and 0.38 for predicting no change", "work of separation": "an error in a change of 1.04 J/m², against a bar of 0.45 and 0.54 for predicting no change"}}, "warnings": ["Nothing tests whether the two crystals would react, or whether this interface could be grown. Other faces, endings or oxygen contents can give very different values."], "caution": "Some of these results are doubtful; see the notes after them.", "substrate": {"formula": "InF3", "space_group": "R-3c", "lattice_lengths_A": [5.083, 5.083, 14.821], "face": "(01-12)", "cells_in_the_ending": 1, "outer_planes_before_relaxing": "F, F₂ at 1.3 Å, In₂ at 1.9 Å, F₂ at 2.5 Å", "hse06_gap_eV": 6.44, "r2scan_rvv10_gap_without_spin_orbit_coupling_eV": 5.04, "spin_orbit_coupling_included": true, "bare_ionisation_energy_eV": 10.75, "bare_electron_affinity_eV": 4.32}, "film": {"formula": "WN", "space_group": "P-6m2", "lattice_lengths_A": [2.845, 2.845, 2.888], "face": "(0001)", "cells_in_the_ending": 1, "outer_planes_before_relaxing": "W, N at 1.4 Å, W at 2.9 Å", "note": "The lattice lengths are the unstrained crystal's, and the bare levels the strained film's.", "bare_work_function_eV": 5.23}, "fit": "4 cells of WN(0001) on 1 of InF₃(01-12), with [10-10] along [2-1-10], in 29.2 Å² and 72 atoms; the film is strained by +3.1% and +1.0% in the plane and −1.4% along its normal", "values": {"electron_barrier_eV": 0.99, "hole_barrier_eV": 5.44, "work_of_separation_J_per_m2": 2.39, "shortest_distance_across_A": 2.04, "interface_dipole_eV": -0.08}, "standard_errors": {}, "definitions": {"electron_barrier_eV": "The substrate's conduction edge less the Fermi level.", "hole_barrier_eV": "The Fermi level less the substrate's valence edge.", "work_of_separation_J_per_m2": "The energy to part the interface into two relaxed slabs, with the film still strained.", "shortest_distance_across_A": "The shortest distance between an atom of the substrate and one of the film.", "interface_dipole_eV": "How far joining raises the film's levels against the substrate's, from where a common vacuum level puts them."}, "search": ["the learned potential PET-MAD, with D3's dispersion, relaxed 32 placings of 2 pairs of endings, and has a work of separation of 1.94 J/m² for this one", "InF₃ ends, before relaxing and in one cell of its face, in F, F₂ at 1.3 Å, In₂ at 1.9 Å, F₂ at 2.5 Å", "WN ends, before relaxing and in one cell of its face, in W, N at 1.4 Å, W at 2.9 Å"], "other_endings": [], "bonding": "shortest distance across 2.04 Å (W–F, the film's atom first); contacts within 1.17 times their covalent radii and 0.7 Å of both atoms' shortest: W–F 10.3 per nm² at 2.04–2.09 Å, W–In 3.4 per nm² at 2.77 Å", "structure": {"cell_A": [[5.083, 0.0, 0.0], [0.0, 5.746, 0.0], [0.0, 0.0, 43.2]], "symbols": "F F F In In F F F F F F In In F F F F F F In In F F F F F F In In F F F F F F In In F F F N W N W N W N W N W N W N W N W N W N W N W N W N W N W N W N W", "substrate_atoms": 40, "positions_from_the_learned_potential_A": [[1.65, 5.46, 6.88], [4.27, 0.68, 8.14], [3.55, 3.51, 8.05], [2.54, 5.3, 8.6], [5.05, 2.41, 8.85], [0.92, 4.13, 9.33], [1.71, 1.41, 9.26], [4.19, 2.15, 10.69], [3.25, 5.04, 10.57], [1.65, 2.97, 11.93], [0.87, 0.09, 11.93], [0.0, 1.88, 12.53], [2.54, 4.75, 12.53], [3.41, 0.8, 13.13], [4.21, 3.67, 13.13], [1.74, 4.44, 14.42], [0.81, 1.56, 14.42], [4.21, 5.2, 15.72], [3.41, 2.33, 15.72], [2.54, 4.12, 16.32], [0.0, 1.25, 16.32], [0.87, 3.04, 16.92], [1.67, 0.17, 16.92], [4.28, 0.94, 18.21], [3.35, 3.81, 18.21], [1.67, 1.71, 19.5], [0.87, 4.58, 19.5], [0.02, 0.61, 20.12], [2.54, 3.5, 20.0], [3.41, 5.28, 20.58], [4.11, 2.35, 20.83], [1.77, 3.22, 21.94], [0.97, 0.44, 22.07], [4.51, 4.08, 22.73], [3.67, 0.73, 22.88], [3.2, 2.64, 23.24], [0.21, 5.6, 23.96], [2.12, 1.4, 24.65], [2.26, 4.05, 24.57], [4.82, 2.52, 24.66], [3.89, 4.1, 36.32], [2.22, 4.1, 35.23], [3.93, 4.1, 33.67], [2.25, 4.1, 32.33], [3.94, 4.1, 30.93], [2.25, 4.09, 29.49], [3.93, 4.06, 28.11], [2.29, 4.13, 26.66], [3.89, 1.23, 36.32], [2.22, 1.22, 35.23], [3.93, 1.22, 33.67], [2.25, 1.22, 32.33], [3.94, 1.22, 30.93], [2.25, 1.23, 29.5], [3.92, 1.24, 28.12], [2.27, 1.23, 26.68], [1.35, 5.54, 36.32], [4.76, 5.53, 35.23], [1.39, 5.53, 33.67], [4.79, 5.53, 32.33], [1.39, 5.53, 30.93], [4.8, 5.53, 29.49], [1.45, 5.53, 28.12], [4.82, 5.51, 26.71], [1.35, 2.66, 36.32], [4.76, 2.66, 35.23], [1.39, 2.66, 33.67], [4.79, 2.66, 32.33], [1.4, 2.66, 30.94], [4.8, 2.66, 29.5], [1.39, 2.66, 28.12], [4.79, 2.65, 26.69]], "relaxed_positions_A": [[1.65, 5.46, 6.88], [4.27, 0.68, 8.14], [3.55, 3.51, 8.05], [2.54, 5.3, 8.6], [5.05, 2.41, 8.85], [0.92, 4.13, 9.33], [1.71, 1.41, 9.26], [4.19, 2.15, 10.69], [3.25, 5.04, 10.57], [1.65, 2.97, 11.93], [0.87, 0.09, 11.93], [0.0, 1.88, 12.53], [2.54, 4.75, 12.53], [3.41, 0.8, 13.13], [4.21, 3.67, 13.13], [1.74, 4.44, 14.42], [0.81, 1.56, 14.42], [4.21, 5.2, 15.72], [3.41, 2.33, 15.72], [2.54, 4.12, 16.32], [0.0, 1.25, 16.32], [0.87, 3.04, 16.92], [1.67, 0.17, 16.92], [4.28, 0.94, 18.21], [3.35, 3.81, 18.21], [1.67, 1.71, 19.5], [0.87, 4.58, 19.5], [0.04, 0.61, 20.18], [2.53, 3.5, 20.03], [3.37, 5.32, 20.51], [4.18, 2.41, 20.7], [1.75, 3.17, 21.94], [1.01, 0.37, 22.08], [4.42, 4.12, 22.67], [3.75, 0.85, 22.76], [3.16, 2.68, 23.32], [0.13, 5.59, 24.01], [2.15, 1.36, 24.64], [2.25, 4.1, 24.58], [4.85, 2.59, 24.64], [3.91, 4.12, 36.34], [2.23, 4.12, 35.24], [3.95, 4.12, 33.69], [2.26, 4.12, 32.35], [3.95, 4.12, 30.93], [2.24, 4.1, 29.53], [3.92, 4.08, 28.1], [2.28, 4.13, 26.67], [3.91, 1.25, 36.34], [2.23, 1.24, 35.24], [3.95, 1.24, 33.69], [2.26, 1.24, 32.35], [3.94, 1.24, 30.93], [2.24, 1.26, 29.53], [3.92, 1.27, 28.11], [2.28, 1.26, 26.69], [1.37, 5.56, 36.34], [4.78, 5.55, 35.24], [1.41, 5.55, 33.69], [4.8, 5.55, 32.35], [1.4, 5.55, 30.93], [4.8, 5.56, 29.52], [1.45, 5.55, 28.13], [4.83, 5.54, 26.75], [1.37, 2.68, 36.34], [4.78, 2.68, 35.24], [1.41, 2.68, 33.69], [4.8, 2.68, 32.35], [1.4, 2.68, 30.94], [4.8, 2.68, 29.53], [1.39, 2.69, 28.09], [4.79, 2.67, 26.68]], "largest_force_eV_per_A": 0.056}, "notes_on_the_results": {"known_limit": "An outer plane is only partly filled on InF₃(01-12) (which keeps F of a plane of F₂). Such a face's bare levels may be far from a real surface's, and so may the line-up where the crystals hardly bond. Against measurements of liquid metals on crystals with a gap, this method's works of separation did worse than predicting no change. They are those of ideal, clean faces, and can be many times the measured ones, above all on diamond, SiC and nitrides. Our DFT code often warns that a k-mesh, which is shifted off Γ, lacks the crystal's symmetry. For 107 bulk crystals with that warning, the HSE06 gaps were within 0.1 eV of VASP's. Its effect on the slabs is untested.", "warnings": ["The joined cell has rearranged, moving an atom of F in InF₃ by 1.9 Å, and another search could end elsewhere.", "Alone, the slab of InF₃ has rearranged, moving an atom of F by 1.4 Å. Its bare levels are that slab's, and the work is measured against it.", "The calculated cell of InF₃ differs in shape from its measured one by over 5%, so the fit and the strains may not be the real crystal's."]}, "run_times": ["structure search with the learned potential PET-MAD and D3 (72 atoms): 190 s on 16 vCPUs (AMD EPYC).", "r²SCAN+rVV10 potentials and edges of a bulk crystal in our DFT code (8 atoms): 10 s on 16 vCPUs (AMD EPYC).", "HSE06 band edges of a bulk crystal in our DFT code (8 atoms): 8 s on 16 vCPUs (Intel Xeon).", "r²SCAN+rVV10 relaxation of a slab in our DFT code, 3 runs (32 to 72 atoms): 53 to 422 s each on 16 vCPUs (AMD EPYC, Intel Xeon).", "r²SCAN+rVV10 single point of a slab in our DFT code, 3 runs (32 to 72 atoms): 18 to 106 s each on 16 vCPUs (AMD EPYC, Intel Xeon)."]}